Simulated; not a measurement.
{"formula": "Ga2SiS", "space_group": "I-42d", "property": "spin–orbit splittings at the band edges", "method": {"name": "r²SCAN with spin–orbit coupling", "program": "dft", "known_error": "In our tests on 11 semiconductors with no atom heavier than tellurium, r²SCAN's split-off energies were typically 5% under the measured ones (in Carrier and Wei, arXiv:cond-mat/0403409), while its gaps are usually too narrow, and its spin splittings have had only one test against measurement (Sakano et al., arXiv:1205.3005)."}, "notes": ["The bands, and so the gap, were made self-consistent with spin–orbit coupling, with no atom moved.", "Coordinates of k are in the reciprocal axes of the conventional cell.", "The remaining notes are on the crystal's structure and ground state.", "The gap in r²SCAN is typically 20 to 30% too narrow, by our tests."], "structure": {"cell": {"a": 5.536, "c": 11.236}, "sites": [["Ga", "8d", 0.2392, 0.25, 0.125], ["Si", "4a", 0, 0, 0], ["S", "4b", 0, 0, 0.5]], "relaxed_in": "r²SCAN", "starting_structure": "a calculated one from the Alexandria database"}, "values": {"r²SCAN_gap_without_the_coupling_eV": 1.7, "r²SCAN_gap_with_the_coupling_eV": 1.66, "valence_top_at": "near k = (0.03, 0, 0.01)", "conduction_bottom_at": "near k = (0.48, 0.48, 0)", "valence_split_off_energy_eV": 0.056, "valence_spin_splitting_meV": 16, "valence_spin_splitting_coefficient_α_eV_Å": 0.24, "conduction_spin_splitting_meV": 15}, "ground_state": {"method": "r²SCAN", "program": "dft", "energy_above_hull_meV_per_atom": 51, "magnetic_order": "none"}, "notes_on_the_results": {"notes": ["Without the coupling, the valence edge at Γ has three levels within 41 meV. With it, the second pair of levels there lies 28 meV lower than the first, and the third 77 meV lower. That fits one threefold level which the crystal field has split, with a split-off energy of 56 meV, though the levels' orbitals weren't examined.", "Without the coupling, the conduction edge isn't a threefold level that lies clear of the other bands, so it gets no split-off energy.", "Spins at the valence edge: the band's two branches lie 16 meV apart. The edge lies 0.036 Å⁻¹ from Γ, where time reversal makes them meet, and 5.3 meV higher than the band there. Near Γ they part by 2αk, with a linear coefficient α of 0.24 eV Å across [0 0 1] and next to nothing along it. The spins turn the opposite way to k as k goes round the point, in Dresselhaus's pattern. Their component along any one axis makes up at most 50% of their squared length, with each direction of k weighted by its splitting squared. Rashba's pattern makes up 0% of the spins' squared length, with the same weights.", "Spins at the conduction edge: the band's two branches lie 15 meV apart. The edge lies 0.033 Å⁻¹ from the zone-boundary point k = (0.5, 0.5, 0), where time reversal makes them meet, and 22 meV lower than the band there. That is more than the splitting, so the edge has been moved by something else, and no linear coefficient describes it."]}, "run_times": {"this_property": ["r²SCAN+SOC single point with band energies (8 atoms, 75 k-points, with a search for the band edges over many further k-points): 17 s on 16 vCPUs (AMD EPYC)."]}}